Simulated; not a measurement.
{"formula": "MgIr2In4", "space_group": "R-3m", "property": "Bader charges", "method": {"name": "r²SCAN, with Bader's analysis of the density", "program": "our DFT code", "known_error": "In our tests on over 100 crystals, our DFT code's and VASP's mean charges of an element differed by 0.01 e in the median, and by about 0.3 e at most, in perchlorates, where our DFT code's match a calculation with all the electrons."}, "notes": ["Sites are numbered by element in the order of the structure's list, and are given only where an element's atoms differ by 0.05 e or more.", "A Bader charge is not an oxidation state: in a salt it's usually smaller, and in an alloy it also counts how the atoms share the space.", "Our own script averages the atoms' charges, and gives any maximum of the density on a bond between two like atoms of a non-metal or metalloid to those atoms.", "Electrons between the atoms, as in an electride, count as an atom's unless the density has a maximum there.", "The values leave out spin–orbit coupling."], "structure": {"cell": {"a": 4.508, "c": 26.961}, "sites": [["Mg", "3a", 0, 0, 0], ["Ir", "6c", 0, 0, 0.0968], ["In", "6c", 0, 0, 0.1996], ["In", "6c", 0, 0, 0.4026]], "relaxed_in": "r²SCAN", "starting_structure": "a calculated one from the Alexandria database"}, "values": {"mean_charges_e": {"Mg": 1.46, "Ir": -1.68, "In": 0.48}, "charges_of_unlike_sites_e": {"In1": 0.65, "In2": 0.3}, "mean_basin_volumes_Å3": {"Mg": 8.9, "Ir": 29.1, "In": 22.8}}, "ground_state": {"method": "r²SCAN", "program": "our DFT code", "energy_above_hull_meV_per_atom": 77, "magnetic_order": "none"}, "run_times": {"this_property": ["Our DFT code, r²SCAN single point with Bader charges (7 atoms, 722 k-points): 21 s on 4 vCPUs (AMD EPYC)."]}}